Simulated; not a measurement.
{"formula": "KY(TeO3)2", "space_group": "Pnma", "property": "relaxed structure and ground state", "method": {"name": "r²SCAN", "program": "dft", "spin_orbit_shift_from": {"band gap": "r²SCAN+SOC", "formation energy": "r²SCAN+SOC"}, "in_general": "The crystal is relaxed with density functional theory in a plane-wave PAW code, using r²SCAN, a meta-GGA functional, with spin. DFT starts from a learned potential's guess (PET-MAD or PET-OMat) where that lies near the starting structure, and from the starting structure too where the guess goes far. A few collinear magnetic orders are tried wherever a moment survives, and the relaxation keeps the starting symmetry unless such an order lowers it. All this is at 0 K, for perfectly ordered crystals, without zero-point energy, spin–orbit coupling, a Hubbard U or long-range dispersion forces."}, "values": {"volume_Å3_per_atom": 17.61, "density_g_per_cm3": 4.52, "formation_energy_eV_per_atom": -2.039, "cohesive_energy_eV_per_atom": 4.69, "band_gap_eV": 3.45, "least_direct_gap_eV": 3.45, "formation_energy_with_spin_orbit_eV_per_atom": -2.029, "band_gap_with_spin_orbit_eV": 3.44, "magnetic_order": "none"}, "structure": {"cell": {"a": 13.617, "b": 6.013, "c": 8.601}, "sites": [["K", "4c", 0.1277, 0.25, 0.002], ["Y", "4c", 0.4086, 0.25, 0.7882], ["Te", "4c", 0.1975, 0.25, 0.5055], ["Te", "4c", 0.4205, 0.25, 0.2205], ["O", "4c", 0.3318, 0.25, 0.5534], ["O", "4c", 0.4791, 0.25, 0.0242], ["O", "8d", 0.0099, 0.5135, 0.8065], ["O", "8d", 0.2012, 0.0106, 0.368]], "relaxed_in": "r²SCAN", "starting_structure": "a measured one from the Crystallography Open Database", "before_relaxation": {"space_group": "Pnma", "cell": {"a": 13.563, "b": 5.991, "c": 8.56}, "sites": [["K", "4c", 0.1296, 0.25, 0.0043], ["Y", "4c", 0.409, 0.25, 0.7878], ["Te", "4c", 0.197, 0.25, 0.5042], ["Te", "4c", 0.4202, 0.25, 0.2213], ["O", "4c", 0.3311, 0.25, 0.5528], ["O", "4c", 0.4783, 0.25, 0.0248], ["O", "8d", 0.0104, 0.5127, 0.8066], ["O", "8d", 0.2007, 0.0116, 0.3676]]}}, "measured": ["Measured at 298 K: a = 13.563 Å, b = 5.991 Å and c = 8.560 Å (Kim et al., Inorganic Chemistry, 2014; COD 4341954). The relaxed volume is 1.2% larger. In the measured cell, the relaxed fractional coordinates put every atom within 0.04 Å of its measured place."], "notes_on_the_results": {"notes": ["Relaxed KY(TeO₃)₂: space group Pnma, 40 atoms in the primitive cell, 17.61 Å³ per atom, 4.52 g/cm³", "Neighbours: K has 8 O at 2.81 to 3.09 Å [2 more O at 3.60 Å]. Y has 6 O (3 at 2.25 and 3 at 2.27 Å) [YO₆ octahedron, angles 87 to 94°]. Te1 and Te2 have 3 O at 1.86 to 1.87 Å [TeO₃ trigonal pyramid]. O1 and O3 have 1 Te at 1.86 to 1.87 Å, 1 Y at 2.25 to 2.27 Å and 2 K at 2.81 to 3.09 Å. O2 has 1 Te at 1.87 Å and 1 Y at 2.25 Å. O4 has 1 Te at 1.86 Å, 1 Y at 2.27 Å and 1 K at 3.04 Å. The shortest K–Y distance is 3.89 Å.", "Formation energy: −2.039 eV per atom, from bcc K (space group Im-3m), hcp Y (space group P6_3/mmc, ferromagnetic in r²SCAN, unlike the real metal; the moments lower it by about 40 meV per atom), trigonal Te (space group P3_121) and O₂ molecules.", "Magnetism: no moments survive from a start with parallel spins.", "Band gap (r²SCAN): 3.45 eV, direct, at Γ.", "Band gap in r²SCAN, with spin–orbit coupling: 3.44 eV, against 3.45 eV without it. With it the gap is direct, or nearly so.", "In r²SCAN the coupling raises the formation energy by 0.010 eV per atom, to −2.029."]}, "run_times": {"this_calculation": ["The learned potential PET-MAD, first guess at the structure, which DFT may not use (40 atoms): 13 s on 4 vCPUs (AMD EPYC).", "r²SCAN single point, 2 runs (40 atoms): 12 s (18 k-points, spin-polarised) and 12 s (60 k-points) on 16 vCPUs (AMD EPYC).", "r²SCAN single point (40 atoms, 12 k-points): 28 s on 4 vCPUs (AMD EPYC).", "r²SCAN relaxation (40 atoms, 18 k-points, 7 steps): 14 s on 16 vCPUs (AMD EPYC).", "r²SCAN single point with band energies, 2 runs (40 atoms, 18 k-points): 11 s (bands at 7 k-points) and 69 s (bands at 80 k-points) on 16 vCPUs.", "r²SCAN+SOC single point with band energies (40 atoms, 12 k-points, bands at 13 k-points): 49 s on 16 vCPUs (AMD EPYC).", "Together these used 47 vCPU-minutes."]}}